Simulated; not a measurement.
{"formula": "LaFeC", "space_group": "C2/m", "property": "magnetic ground state among collinear orders", "method": {"name": "r²SCAN", "program": "dft", "known_error": "On metals of V to Ni other than oxides and halides in our tests, it told rightly whether a magnet has a net moment or is an antiferromagnet in 82 of 96, made strong magnets' net moments 14% too large on average, and gave moments to 13 of 22 that have no magnetic order. Its competing phases and elements may have used any of our builds. Put on one zero, their energies agreed within 0.13 meV per atom in nine of ten, but about one magnetic run in fifty ended in another state."}, "notes": ["The moments are spins alone, and a site's is that within a sphere whose radius is about 0.4 of its atom's shortest bond.", "r²SCAN puts the magnetic metals Cr, Fe and Co too low in energy beside many of their compounds, so one that has been made can seem unstable, most of all where that element is among its competing phases.", "Plain r²SCAN's moments in the antiferromagnetic metals that we tested were about right where the measured ones are large, but 1 to 2 μB too high where those are about 2 μB or less. Plain r²SCAN also gives moments, small or large, to many metals that have no magnetic order."], "caution": "Some of these results are doubtful; see the notes after them.", "values": {"magnetic_order": "antiferromagnetic", "kind_of_order_is_decided_in_this_method": true, "net_moment_μB_per_formula_unit": 0.0, "site_moments_μB": {"Fe": [1.66, -1.66]}, "list_of_orders": [{"order": "the ground state's order (spins opposed in all of the Fe–Fe pairs at 2.45 Å, none at 2.47 Å and none at 4.62 Å)", "energy_meV_per_magnetic_atom": -188}, {"order": "spins opposed in none of the Fe–Fe pairs at 2.45 Å, all at 2.47 Å and none at 4.62 Å", "energy_meV_per_magnetic_atom": -180}, {"order": "spins opposed in all of the Fe–Fe pairs at 2.45 Å, none at 2.47 Å and all at 4.62 Å", "energy_meV_per_magnetic_atom": -154}, {"order": "spins opposed in all of the Fe–Fe pairs at 2.45 Å, none at 2.47 Å and half at 4.62 Å", "energy_meV_per_magnetic_atom": -143}, {"order": "parallel spins", "energy_meV_per_magnetic_atom": 0}]}, "structure": {"cell": {"a": 11.469, "b": 5.261, "c": 3.707, "beta": 109.2}, "sites": [["La", "4i", 0.1552, 0, 0.3944], ["Fe", "4i", 0.4253, 0, 0.1759], ["C", "4i", 0.3989, 0, 0.6464]], "relaxed_in": "r²SCAN", "starting_structure": "a calculated one from the Alexandria database"}, "ground_state": {"method": "r²SCAN", "program": "dft", "energy_above_hull_meV_per_atom": 87}, "notes_on_the_results": {"notes": ["By their coarse meshes of k-points, the list's energies can be several meV off.", "Spins are opposed in all of the Fe–Fe pairs at 2.45 Å and in none at 2.47 Å. The spins form (001) layers 1.2 to 2.3 Å apart, two up and two down.", "This is the lowest state found from 28 collinear starts. The list's distances and energies, per Fe, are from rougher runs with fewer k-points, on one structure close to the final one. With the two compared states relaxed and with the full k-points, this state lies 124 meV per Fe below parallel spins. The list leaves out further states, from −134 up."]}}